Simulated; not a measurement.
{"formula": "Pt2AuS4", "space_group": "P2/m", "property": "band gap", "method": {"name": "HSE06, without phonons or spin–orbit coupling, but for the values that name the coupling", "program": "dft", "known_error": "In our tests on nine compounds of Pd, Pt or Ir without moments, none an oxide, fluoride or chloride, HSE06 missed the measured gap by 0.3 eV on average, either way."}, "notes": ["HSE06's band edges were sought on its k-mesh, at points where the ground state's bands lie at or near their edges, and where its own levels pointed to a narrower gap. So a place that symmetry doesn't fix is usually taken from those bands, and is only rough.", "The change that spin–orbit coupling makes to the gap is from HSE06 made self-consistent with it.", "Coordinates of k are in the reciprocal axes of the conventional cell."], "values": {"band_gap_eV": 0.93, "gap_type": "indirect", "valence_top_at": "zone-boundary point k = (0, 0.5, 0)", "conduction_bottom_at": "near k = (0.32, 0.5, 0.25)", "least_direct_gap_eV": 1.36, "least_direct_gap_at": "near k = (0.34, 0.5, 0.21)", "band_gap_with_spin_orbit_eV": 0.98, "least_direct_gap_with_spin_orbit_eV": 1.36}, "structure": {"cell": {"a": 6.315, "b": 7.103, "c": 6.705, "beta": 116.1}, "sites": [["Pt", "1a", 0, 0, 0], ["Pt", "1g", 0.5, 0, 0.5], ["Pt", "2j", 0.5, 0.2466, 0], ["Au", "2n", 0.238, 0.5, 0.4244], ["S", "2m", 0.2328, 0, 0.7939], ["S", "2n", 0.2519, 0.5, 0.7857], ["S", "4o", 0.2946, 0.221, 0.2262]], "relaxed_in": "r²SCAN", "starting_structure": "a guess, made by putting other elements into another crystal's structure, and relaxing or resizing it with learned potentials"}, "ground_state": {"method": "r²SCAN", "program": "dft", "energy_above_hull_meV_per_atom": 58, "band_gap_eV": 0.36, "band_gap_with_spin_orbit_eV": 0.41, "magnetic_order": "none"}, "run_times": {"this_property": ["HSE06 single point with band energies, 2 runs (14 atoms): 14 s (20 k-points, bands at 2 k-points) and 41 s (72 k-points, bands at 10 k-points) on 16 vCPUs (AMD EPYC).", "HSE06 single point (14 atoms, 72 k-points): 30 s on 16 vCPUs (AMD EPYC).", "HSE06+SOC single point with band energies (14 atoms, 20 k-points, bands at 2 k-points): 73 s on 32 vCPUs (AMD EPYC).", "Together these used 62 vCPU-minutes."]}}